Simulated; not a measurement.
{"formula": "Ag3ClF5", "space_group": "C2/m", "property": "Bader charges", "method": {"name": "r²SCAN, with Bader's analysis of the density", "program": "our DFT code", "known_error": "In our tests on over 100 crystals, our DFT code's and VASP's mean charges of an element differed by 0.01 e in the median, and by about 0.3 e at most, in perchlorates, where our DFT code's match a calculation with all the electrons."}, "notes": ["Sites are numbered by element in the order of the structure's list, and are given only where an element's atoms differ by 0.05 e or more.", "A Bader charge is not an oxidation state: in a salt it's usually smaller, and in an alloy it also counts how the atoms share the space.", "Our own script averages the atoms' charges, and gives any maximum of the density on a bond between two like atoms of a non-metal or metalloid to those atoms.", "Electrons between the atoms, as in an electride, count as an atom's unless the density has a maximum there.", "The remaining notes are on the crystal's structure and ground state.", "Without a U, r²SCAN can turn an insulating oxide or halide with moments into a metal.", "r²SCAN can give a metal moments that are too large, or that the real one lacks, and can choose the wrong order."], "values": {"mean_charges_e": {"Ag": 1.19, "Cl": -0.34, "F": -0.65}, "charges_of_unlike_sites_e": {"Ag1": 1.15, "Ag2": 1.05, "Ag3": 1.27, "Ag4": 1.21}, "mean_basin_volumes_Å3": {"Ag": 15.7, "Cl": 24.5, "F": 14.4}}, "structure": {"cell": {"a": 10.372, "b": 6.947, "c": 8.459, "beta": 109.38}, "sites": [["Ag", "2a", 0, 0, 0], ["Ag", "2c", 0, 0, 0.5], ["Ag", "4i", 0.3299, 0, 0.8324], ["Ag", "4i", 0.3606, 0, 0.3098], ["Cl", "4i", 0.1298, 0, 0.3065], ["F", "4g", 0, 0.2977, 0], ["F", "4i", 0.239, 0, 1.0092], ["F", "4i", 0.427, 0, 0.6527], ["F", "8j", 0.1469, 0.2041, 0.6819]], "relaxed_in": "r²SCAN", "starting_structure": "a calculated one from the Alexandria database"}, "ground_state": {"method": "r²SCAN", "program": "our DFT code", "energy_above_hull_meV_per_atom": 41, "magnetic_order": "ferrimagnetic", "kind_of_order_is_decided_in_this_method": false}, "run_times": {"this_property": ["Our DFT code, r²SCAN single point with Bader charges (18 atoms, 384 k-points, spin-polarised): 1.8 min on 16 vCPUs (Intel Xeon)."]}}